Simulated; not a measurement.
{"formula": "Pt2Cu5Al", "space_group": "Pbam", "property": "electric field gradients and quadrupole couplings", "method": {"name": "r²SCAN", "program": "dft", "known_error": "These runs use's own PAW data, which differ from the ground state's."}, "notes": ["The gradients are for atoms at rest. Vzz is the tensor's principal value of largest size. A coupling is the size of eQVzz/h, for the isotope's tabulated quadrupole moment Q (Stone, IAEA, INDC(NDS)-0833, 2021). A site's number counts its element's sites in the structure's order.", "Spin–orbit coupling is left out, which can move the gradients at and beside Pt. In our tests it moved some heavy elements' by next to nothing, and Bi's in Bi₂Se₃ by over half.", "We haven't compared a gradient at Pt with measurement, so the known error doesn't cover it."], "caution": "Some of these results are doubtful; see the notes after them.", "structure": {"cell": {"a": 5.261, "b": 10.501, "c": 3.682}, "sites": [["Pt", "4g", 0.2294, 0.3807, 0], ["Cu", "2b", 0, 0, 0.5], ["Cu", "4g", 0.2277, 0.131, 0], ["Cu", "4h", 0.0204, 0.7507, 0.5], ["Al", "2d", 0, 0.5, 0.5]], "relaxed_in": "r²SCAN", "starting_structure": "a calculated one from the Alexandria database"}, "values": {"sites": {"Pt": {"Vzz_1e21_V_per_m2": -7.68, "asymmetry": 0.33, "Vzz_axis": "at 89° to its shortest bond (to Al)"}, "Cu1": {"Vzz_1e21_V_per_m2": 4.26, "asymmetry": 0.31, "isotope": "63Cu", "quadrupole_coupling_size_MHz": 22.7, "highest_NQR_line_MHz": 11.5}, "Cu2": {"Vzz_1e21_V_per_m2": 3.58, "asymmetry": 0.3, "isotope": "63Cu", "quadrupole_coupling_size_MHz": 19.0, "highest_NQR_line_MHz": 9.66}, "Cu3": {"Vzz_1e21_V_per_m2": 3.05, "asymmetry": 0.24, "isotope": "63Cu", "quadrupole_coupling_size_MHz": 16.2, "highest_NQR_line_MHz": 8.19}, "Al": {"Vzz_1e21_V_per_m2": 2.7, "asymmetry": 0.09, "isotope": "27Al", "quadrupole_coupling_size_MHz": 9.56, "highest_NQR_line_MHz": 2.86}}}, "ground_state": {"method": "r²SCAN", "program": "dft", "energy_above_hull_meV_per_atom": 9, "magnetic_order": "none"}, "notes_on_the_results": {"notes": ["At Pt, a coarser mesh of k-points changes the gradient by 5%.", "By Löwdin's projections in the DFT code, Pt's d orbitals hold 9.20 electrons, and dxy + dx²−y² − (dxz + dyz)/2 − dz² is −0.05, with z along the axis of Vzz. These counts move charge from anions to cations, so they compare only between sites with like neighbours, and to about 0.03 electron. A positive imbalance makes Vzz more positive, but uneven p orbitals, which aren't counted, often outweigh it.", "The gradient at Pt is what is left of large parts that cancel.", "At Cu1, Cu2, Cu3 and Al, a coarser mesh of k-points may change the gradient by up to a quarter, or by 0.04 × 10²¹ V/m² where it is small."]}, "run_times": {"this_property": ["r²SCAN single point with electric field gradients (16 atoms, 900 k-points): 87 s on 4 vCPUs (Intel Xeon).", "r²SCAN single point with electric field gradients on a coarser k-mesh as a check (16 atoms, 420 k-points): 70 s on 4 vCPUs (Intel Xeon).", "r²SCAN single point (16 atoms, 420 k-points): 31 s on 16 vCPUs (Intel Xeon).", "Together these used 19 vCPU-minutes."]}}